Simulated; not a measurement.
{"formula": "Sc2Co3Si", "space_group": "R-3m", "property": "plasma frequency and Fermi velocity", "method": {"name": "r²SCAN", "program": "The DFT code and BoltzTraP2 26.3.1", "known_error": "In our tests on 28 metals, its plasma frequencies missed the measured ones by 13% in the median and were mostly too high, most of all in the magnets Fe and FeSn, at 1.7 and 2.6 times the measured."}, "notes": ["BoltzTraP2 interpolated the bands from 264 irreducible k-points. The sums over the Fermi surface are at 300 K, without spin–orbit coupling. The plasma frequency is Drude's, unscreened. All electrons are taken to have one mean free path λ, which isn't calculated. Correlations that make electrons heavier are left out.", "These are the figures of the magnetic order that is given, and can change much with that order.", "The remaining notes are on the crystal's structure and ground state.", "r²SCAN puts the magnetic metals Cr, Fe and Co too low in energy beside many of their compounds, so one that has been made can seem unstable, most of all where that element is among its competing phases.", "r²SCAN can give a metal moments that are too large, or that the real one lacks, and can choose the wrong order."], "caution": "The crystal's structure or ground state is in some doubt; see the notes after the results.", "structure": {"cell": {"a": 4.948, "c": 11.641}, "sites": [["Sc", "6c", 0, 0, 0.3775], ["Co", "9d", 0.5, 0, 0.5], ["Si", "3a", 0, 0, 0]], "relaxed_in": "r²SCAN", "starting_structure": "a guess, made by putting other elements into a known structure and scaling its cell"}, "values": {"plasma_frequency_eV": 3.54, "rms_fermi_velocity_1e5_m_per_s": 3.47, "resistivity_times_mean_free_path_1e-16_ohm_m2": 16.7, "lowest_plasma_frequency_eV": 2.98, "highest_plasma_frequency_eV": 4.45, "resistivity_times_mean_free_path_along_best_axis_1e-16_ohm_m2": 12.4, "resistivity_times_mean_free_path_along_worst_axis_1e-16_ohm_m2": 20.0, "spin_polarisation_of_current_percent": 78}, "ground_state": {"method": "r²SCAN", "program": "dft", "energy_above_hull_meV_per_atom": 37, "magnetic_order": "ferromagnetic"}, "notes_on_the_results": {"notes": ["The plasma frequency is 2.98 eV in the ab plane and 4.45 along c, with a root mean square of 3.54.", "The resistivity times λ is 20.0 × 10⁻¹⁶ Ω m² in the ab plane and 12.4 along c, with a harmonic mean of 16.7.", "The mean plasma frequency is 3.33 eV for the majority spin and 1.19 eV for the minority spin, which add in squares. In these sums the two spins have 0.26 and 0.29 states per eV and atom, with root-mean-square velocities of 4.78 and 1.60 × 10⁵ m/s. With one relaxation time, the current's spin polarisation is 78%, in favour of the majority spin.", "The remaining notes are on the crystal's structure and ground state.", "Another structure of this formula, one from the Materials Project in space group P6_3/mmc, lies 22 meV per atom below the crystal."]}, "run_times": {"this_property": ["r²SCAN single point with band energies, 3 runs (6 atoms, 1,568 k-points, spin-polarised): from 9 s (bands at 111 k-points) to 27 s (bands at 320 k-points) on 16 vCPUs, summing to 56 s.", "BoltzTraP2, band interpolation and Boltzmann transport, 2 runs (6 atoms, 12 bands): 8 s (264 irreducible k-points) and 9 s (111 irreducible k-points) on 4 vCPUs (AMD EPYC).", "Together these used 16 vCPU-minutes."]}}